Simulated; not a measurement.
{"formula": "Zr5Pb3P", "space_group": "P6_3/mcm", "property": "relaxed structure and formation energy", "method": {"name": "r²SCAN", "program": "our DFT code", "known_error": "On alloys and other crystals with few anions or none in our tests, it missed measured formation enthalpies by 0.05 eV per atom and volumes by 1.5% on average. Its competing phases and elements may have used one too. Put on one zero, their energies agreed within 0.13 meV per atom in nine of ten, but about one magnetic run in fifty ended in another state."}, "notes": ["A learned potential took the relaxation's first steps, and DFT finished it. No distortion of lower symmetry was looked for, except any that an order of spins or orbitals brings, so the crystal may be unstable against one.", "The values with spin–orbit coupling rest on a further run, with no atom moved. All the others leave it out. In our tests on six compounds, our DFT code and VASP differed by 0.01 eV per atom on average in the coupling's effect on the formation energy.", "The hull is built from a list of measured and predicted phases of these elements, in the same method. Most of those were relaxed by a learned potential and then loosely by DFT, which in a few left the potential's cell as it was.", "In our tests the cohesive energies of 22 transition metals missed by 0.4 eV per atom on average, and a compound carries its elements' errors in proportion.", "Without spin–orbit coupling, which lowers free atoms of Tl, Pb, Bi and Po, the cohesive energy is too high.", "The states at the Fermi level are averaged over about 0.1 eV.", "A label such as Zr1 counts that element's sites, in the structure's order.", "The formation energy is relative to ω-Zr (lower in r²SCAN than its usual form), fcc Pb and black P (measured enthalpies usually start from red P or else from white P, which lies higher).", "Our list of phases has no other structure of this formula, so none was compared."], "values": {"formation_energy_eV_per_atom": -0.721, "energy_above_hull_meV_per_atom": 0, "cohesive_energy_eV_per_atom": 5.2, "band_gap_eV": 0.0, "states_at_fermi_level_per_eV_per_atom": 0.48, "unenhanced_sommerfeld_coefficient_mJ_per_K2_per_mol_of_atoms": 1.13, "density_g_per_cm3": 9.32, "volume_Å3_per_atom": 21.95, "magnetic_order": "none", "formation_energy_with_spin_orbit_eV_per_atom": -0.732, "band_gap_with_spin_orbit_eV": 0.0, "states_at_fermi_level_with_spin_orbit_per_eV_per_atom": 0.48, "dimensions_of_bonding": 3, "is_polar": false, "nearest_neighbours_Å": {"Zr–P": 2.62, "Zr–Zr": 3.02, "Zr–Pb": 3.03}, "neighbours": {"Zr1": "8 Zr (2 at 3.02 and 6 at 3.67 Å) and 6 Pb at 3.06 Å", "Zr2": "2 P at 2.62 Å (71° apart), 5 Pb (2 at 3.03, 1 at 3.08 and 2 at 3.30 Å) and 10 Zr (4 at 3.67 and 6 at 3.70 Å)", "Pb": "9 Zr at 3.03 to 3.30 Å and 2 Pb at 3.49 Å", "P": "6 Zr at 2.62 Å [PZr₆ octahedron]"}, "lowest_mixture_of_other_formulas": [{"formula": "Zr5Pb4", "space_group": "P6_3/mcm", "share_of_atoms": 0.667, "formation_energy_eV_per_atom": -0.385, "structure_is_by_analogy": true}, {"formula": "Zr3P2", "space_group": "Pnma", "share_of_atoms": 0.185, "formation_energy_eV_per_atom": -1.387, "structure_is_by_analogy": true}, {"formula": "Zr2PbP", "space_group": "P6_3/mmc", "share_of_atoms": 0.148, "formation_energy_eV_per_atom": -0.985, "structure_is_by_analogy": true}], "energy_above_that_mixture_meV_per_atom": -61}, "structure": {"cell": {"a": 8.689, "c": 6.042}, "sites": [["Zr", "4d", "1/3", "2/3", 0], ["Zr", "6g", 0.2459, 0, 0.25], ["Pb", "6g", 0.6005, 0, 0.25], ["P", "2b", 0, 0, 0]], "relaxed_in": "r²SCAN", "before_relaxation": {"source": "a calculated one from the Open Quantum Materials Database", "space_group": "P6_3/mcm", "cell": {"a": 8.73, "c": 6.058}, "sites": [["Zr", "4d", "1/3", "2/3", 0], ["Zr", "6g", 0.2457, 0, 0.25], ["Pb", "6g", 0.6005, 0, 0.25], ["P", "2b", 0, 0, 0]]}}, "notes_on_the_results": {"notes": ["The relaxed crystal is itself among the listed phases, one built by analogy with a form of Zr₅Sn₃P.", "No lower state came from starting with parallel or opposed spins."]}, "run_times": {"relaxation_and_ground_state": ["Our DFT code, r²SCAN single point, 7 runs (18 atoms): from 13 s (96 k-points, light settings) to 43 s (96 k-points, spin-polarised, light settings) on 4 vCPUs (AMD EPYC), summing to 3.4 min.", "Our DFT code, r²SCAN single point, 4 runs: from 10 s (18 atoms, 288 k-points) to 32 s (36 atoms, 48 k-points, spin-polarised, light settings) on 16 vCPUs (AMD EPYC), summing to 79 s.", "Our DFT code, r²SCAN relaxation (18 atoms, 150 k-points, 5 steps): 15 s on 16 vCPUs (AMD EPYC).", "Our DFT code, r²SCAN single point with band energies (18 atoms, 175 k-points, bands at 78 k-points): 15 s on 16 vCPUs (AMD EPYC).", "Our DFT code, r²SCAN single point with density of states (18 atoms, 80 k-points, 640-point k-mesh for the density of states): 13 s on 16 vCPUs (AMD EPYC).", "Our DFT code, r²SCAN+SOC single point with density of states (18 atoms, 80 k-points, 640-point k-mesh for the density of states): 37 s on 16 vCPUs (AMD EPYC).", "Together these used 56 vCPU-minutes."]}}